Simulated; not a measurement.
{"formula": "LiFePO4", "space_group": "Pnma", "property": "electric field gradients and quadrupole couplings", "method": {"name": "r²SCAN+U (U = 2.5 eV on Fe)", "program": "dft", "known_error": "In our tests on 74 crystals, none a known magnet or with a U, 83 quadrupole couplings lay typically 10% from the measured ones, but small ones can be far off, and in four salts with nearly degenerate d orbitals Fe's Mössbauer splittings were mostly 1.6 to 3 times too large."}, "notes": ["The gradients are for atoms at rest. Vzz is the tensor's principal value of largest size. A coupling is the size of eQVzz/h, for the isotope's tabulated quadrupole moment Q (Stone, IAEA, INDC(NDS)-0833, 2021). A site's number counts its element's sites in the structure's order.", "The gradients are those of the magnetic state, whose order, uneven filling of the orbitals or slight distortion can give a site a gradient or an asymmetry that the structure's symmetry forbids. Where it makes a site's atoms differ, the largest is given. An NQR line leaves out the hyperfine field of that order, which would split it.", "The remaining notes are on the crystal's structure and ground state.", "In our tests on oxides, the gap in r²SCAN with a U missed measured ones by 0.5 eV on average, and was about as often too wide as too narrow.", "r²SCAN+U can choose the wrong magnetic order, or give one to a crystal that really has none."], "caution": "Some of these results are doubtful; see the notes after them.", "structure": {"cell": {"a": 10.16, "b": 6.158, "c": 4.757}, "sites": [["Li", "4c", 0.2127, 0.25, 0.493], ["Fe", "4a", 0, 0, 0], ["P", "4c", 0.4021, 0.25, 0.9228], ["O", "4c", 0.0449, 0.25, 0.71], ["O", "4c", 0.4111, 0.25, 0.2483], ["O", "8d", 0.1625, 0.5447, 0.3045]], "relaxed_in": "r²SCAN+U (U = 2.5 eV on Fe)", "starting_structure": "a calculated one from the Materials Project"}, "values": {"sites": {"Li": {"Vzz_1e21_V_per_m2": 0.131, "asymmetry": 0.85, "Vzz_axis": "at 90° to its shortest bond (to O)", "isotope": "7Li", "quadrupole_coupling_size_MHz": 0.127, "highest_NQR_line_MHz": 0.071}, "Fe": {"Vzz_1e21_V_per_m2": 19.7, "asymmetry": 0.19}, "P": {"Vzz_1e21_V_per_m2": 2.5, "asymmetry": 0.83}, "O1": {"Vzz_1e21_V_per_m2": 7.24, "asymmetry": 0.02, "isotope": "17O", "quadrupole_coupling_size_MHz": 4.48, "highest_NQR_line_MHz": 1.34}, "O2": {"Vzz_1e21_V_per_m2": 8.97, "asymmetry": 0.22, "isotope": "17O", "quadrupole_coupling_size_MHz": 5.55, "highest_NQR_line_MHz": 1.65}, "O3": {"Vzz_1e21_V_per_m2": 7.82, "asymmetry": 0.3, "isotope": "17O", "quadrupole_coupling_size_MHz": 4.84, "highest_NQR_line_MHz": 1.43}}}, "measured": ["Measured: field gradient asymmetry 0.77 (for Fe, at 4.2 K, by Mössbauer spectroscopy, on a powder)."], "ground_state": {"method": "r²SCAN+U", "program": "dft", "energy_above_hull_meV_per_atom": 65, "magnetic_order": "antiferromagnetic"}, "notes_on_the_results": {"notes": ["Where the asymmetry is near 1, Vzz's sign and axis say little.", "The remaining notes are on the crystal's structure and ground state.", "The crystal lies 65 meV per atom above another structure of this formula, a measured one (COD 4001845) in space group Pnma too but with its atoms arranged differently.", "In rougher runs, whose k-points may differ, another magnetic order lies only 1.6 meV per Fe above the one that is given, and has a gap in r²SCAN+U that is about 0.5 eV narrower.", "The electrons with a U may settle in several states, and this is the lowest that a search found in this cell."]}, "run_times": {"this_property": ["r²SCAN+U single point with electric field gradients (28 atoms, 120 k-points, spin-polarised): 37 s on 16 vCPUs (AMD EPYC)."]}}